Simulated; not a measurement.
{"formula": "C17H17ClIN3O", "space_group": "Cc", "property": "relaxed structure and formation energy", "method": {"name": "r²SCAN+rVV10", "program": "dft", "known_error": "On molecular and organic crystals with hydrogen in our tests, none with a Hubbard U, it put 14 formation energies 0.1 eV per atom below their measured enthalpies, and made volumes 5% too small, on average. Its competing phases and elements may have used any of our builds. Put on one zero, their energies agreed within 0.13 meV per atom in nine of ten, but about one magnetic run in fifty ended in another state."}, "notes": ["The values with spin–orbit coupling rest on a further run, with no atom moved. All the others leave it out.", "The hull is built from a list of measured and predicted phases of these elements, in the same method. Most of those were relaxed by a learned potential and then loosely by DFT, which in a few left the potential's cell as it was.", "The formation energy leaves out zero-point energy, which matters with so much hydrogen.", "The cohesive energy is relative to free atoms, and not to free molecules.", "An organic compound can lie far above the hull and still keep, since its bonds change only over high barriers.", "The groups are judged by their atoms' distances, and leave out bonds to metals.", "A label such as C1 counts that element's sites, in the structure's order.", "The formation energy is relative to graphite, H₂ molecules, O₂ molecules, N₂ molecules, solid I₂ and Cl₂ molecules.", "Our list of phases has no other structure of this formula, so none was compared.", "In a crystal of molecules, the gap in r²SCAN+rVV10 was typically 35 to 45% narrower than by G₀W₀ in our tests.", "With spin–orbit coupling a gap in r²SCAN+rVV10 is usually too narrow, so it needn't be nearer the real one than the gap without."], "caution": "Some of these results are doubtful; see the notes after them.", "structure": {"cell": {"a": 11.208, "b": 18.67, "c": 9.362, "beta": 115.14}, "sites": [["C", "4a", 0.0236, 0.0182, 0.0144], ["C", "4a", -0.0042, 0.4213, 0.2898], ["C", "4a", 0.1035, 0.1342, 0.9802], ["C", "4a", 0.1148, 0.0601, 0.9875], ["C", "4a", 0.1231, 0.171, 0.4941], ["C", "4a", 0.16, 0.4576, 0.1843], ["C", "4a", 0.1713, 0.1768, 0.6569], ["C", "4a", 0.1941, 0.1362, 0.4238], ["C", "4a", 0.2428, 0.4187, 0.1403], ["C", "4a", 0.2839, 0.2874, 0.1335], ["C", "4a", 0.2924, 0.1463, 0.751], ["C", "4a", 0.3407, 0.4413, 0.0822], ["C", "4a", 0.3157, 0.1065, 0.5196], ["C", "4a", 0.3653, 0.1111, 0.6834], ["C", "4a", 0.4089, 0.3736, 0.528], ["C", "4a", 0.4213, 0.448, 0.5357], ["C", "4a", 0.5, 0.3327, 0.5], ["H", "4a", 0.0339, 0.0395, 0.5187], ["H", "4a", 0.0316, 0.3992, 0.4089], ["H", "4a", 0.1766, 0.1657, 0.9621], ["H", "4a", 0.1957, 0.0343, 0.9733], ["H", "4a", 0.1418, 0.4856, 0.6869], ["H", "4a", 0.116, 0.2068, 0.7077], ["H", "4a", 0.1552, 0.1322, 0.2966], ["H", "4a", 0.2621, 0.2412, 0.1885], ["H", "4a", 0.2453, 0.2808, 0.0057], ["H", "4a", 0.3211, 0.4148, 0.9695], ["H", "4a", 0.3291, 0.3491, 0.5468], ["H", "4a", 0.3329, 0.1507, 0.8787], ["H", "4a", 0.3899, 0.2957, 0.1842], ["H", "4a", 0.3722, 0.0809, 0.464], ["H", "4a", 0.4402, 0.4266, 0.169], ["H", "4a", 0.4911, 0.2747, 0.4957], ["H", "4a", 0.4902, 0.0202, 0.7963], ["O", "4a", 0.3274, 0.4835, 0.5647], ["N", "4a", 0.0961, 0.4082, 0.2314], ["N", "4a", 0.1319, 0.3421, 0.2198], ["N", "4a", 0.2213, 0.3496, 0.1646], ["I", "4a", 0.0168, 0.3654, 0.7341], ["Cl", "4a", -0.0298, 0.2081, 0.3778]], "relaxed_in": "r²SCAN+rVV10", "before_relaxation": {"source": "a measured one from the Crystallography Open Database", "space_group": "Cc", "cell": {"a": 11.719, "b": 18.584, "c": 9.291, "beta": 110.65}, "sites": [["C", "4a", 0, 0.0271, 0], ["C", "4a", 0.0058, 0.4142, 0.3069], ["C", "4a", 0.0592, 0.1479, 0.9658], ["C", "4a", 0.08, 0.0751, 0.9658], ["C", "4a", 0.1574, 0.1643, 0.522], ["C", "4a", 0.163, 0.4524, 0.1925], ["C", "4a", 0.2041, 0.1821, 0.6722], ["C", "4a", 0.2246, 0.1237, 0.4609], ["C", "4a", 0.2419, 0.4154, 0.1434], ["C", "4a", 0.284, 0.2831, 0.1299], ["C", "4a", 0.3169, 0.1573, 0.7634], ["C", "4a", 0.3325, 0.4413, 0.0787], ["C", "4a", 0.3363, 0.0993, 0.5498], ["C", "4a", 0.3856, 0.1142, 0.7035], ["C", "4a", 0.3882, 0.3696, 0.5414], ["C", "4a", 0.4064, 0.4424, 0.5387], ["C", "4a", 0.472, 0.327, 0.5025], ["H", "4a", 0.0094, 0.0225, 0.4968], ["H", "4a", 0.0283, 0.3907, 0.4062], ["H", "4a", 0.1095, 0.1794, 0.9385], ["H", "4a", 0.1463, 0.0578, 0.9435], ["H", "4a", 0.1526, 0.498, 0.6928], ["H", "4a", 0.1596, 0.2114, 0.7143], ["H", "4a", 0.1939, 0.1124, 0.3567], ["H", "4a", 0.2533, 0.2401, 0.1603], ["H", "4a", 0.268, 0.2818, 0.0212], ["H", "4a", 0.3149, 0.4226, 0.9756], ["H", "4a", 0.325, 0.3499, 0.5671], ["H", "4a", 0.3476, 0.1697, 0.867], ["H", "4a", 0.3703, 0.2864, 0.1842], ["H", "4a", 0.3807, 0.0716, 0.5048], ["H", "4a", 0.414, 0.4264, 0.1426], ["H", "4a", 0.4634, 0.2772, 0.5035], ["H", "4a", 0.4988, 0.0346, 0.8225], ["O", "4a", 0.3224, 0.4836, 0.5764], ["N", "4a", 0.1031, 0.4018, 0.2408], ["N", "4a", 0.1386, 0.3362, 0.2259], ["N", "4a", 0.2237, 0.3457, 0.1663], ["I", "4a", 0.0275, 0.3664, 0.7483], ["Cl", "4a", 0.013, 0.1936, 0.4105]]}}, "values": {"formation_energy_eV_per_atom": -0.054, "energy_above_hull_meV_per_atom": 277, "cohesive_energy_eV_per_atom": 4.82, "band_gap_eV": 2.77, "gap_is_direct": false, "least_direct_gap_eV": 2.79, "density_g_per_cm3": 1.65, "volume_Å3_per_atom": 11.08, "magnetic_order": "none", "formation_energy_with_spin_orbit_eV_per_atom": -0.053, "band_gap_with_spin_orbit_eV": 2.53, "least_direct_gap_with_spin_orbit_eV": 2.55, "covalent_groups_of_non_metals_per_formula_unit": {"C17H17ClN3O": 1}, "dimensions_of_bonding": 0, "is_polar": true, "nearest_neighbours_Å": {"C–H": 1.08, "N–N": 1.32, "C–N": 1.35, "C–C": 1.37, "C–O": 1.37, "C–Cl": 1.74, "H–I": 2.78}, "neighbours": {"C1, C3, C4, C7, C8, C11, C13, C15 and C17": "1 H at 1.08 to 1.09 Å and 2 C at 1.39 Å (C–C–C 119 to 121°)", "C2": "2 H at 1.09 and 1.10 Å (109° apart), 1 N at 1.46 Å and 1 C at 1.50 Å (N–C–C 112°)", "C5": "2 C at 1.39 Å (121° apart) and 1 Cl at 1.74 Å", "C6": "1 H at 1.08 Å, 1 N at 1.35 Å and 1 C at 1.37 Å (N–C–C 105°)", "C9": "1 N at 1.35 Å and 2 C at 1.37 and 1.48 Å", "C10": "3 H at 1.09 Å and 1 N at 1.45 Å", "C12": "2 H at 1.10 Å (109° apart), 1 O at 1.41 Å and 1 C at 1.48 Å (O–C–C 106°)", "C14": "3 C (2 at 1.39 and 1 at 1.50 Å)", "C16": "1 O at 1.37 Å and 2 C at 1.39 Å", "H1, H2, H3, H4, H5, H6, H7, H8, H9, H10, H11, H12, H13, H14, H15, H16 and H17": "1 C at 1.08 to 1.10 Å", "O": "2 C at 1.37 and 1.41 Å (117° apart)", "N1 and N3": "1 N at 1.32 Å and 2 C at 1.35 to 1.46 Å", "N2": "2 N at 1.32 Å (104° apart)", "I": "1 H at 2.78 Å", "Cl": "1 C at 1.74 Å"}, "lowest_mixture_of_other_formulas": [{"formula": "C", "share_of_atoms": 0.4}, {"formula": "NH3·H2O", "space_group": "Pbca", "share_of_atoms": 0.175, "formation_energy_eV_per_atom": -0.675}, {"formula": "NH4Cl", "space_group": "P-43m", "share_of_atoms": 0.15, "formation_energy_eV_per_atom": -0.706, "structure_is_from": "the Materials Project"}, {"formula": "NH4I", "space_group": "P4/nmm", "share_of_atoms": 0.15, "formation_energy_eV_per_atom": -0.499, "structure_is_from": "the Materials Project"}, {"formula": "CH4", "space_group": "I-43m", "share_of_atoms": 0.125, "formation_energy_eV_per_atom": -0.258, "structure_is_from": "the Materials Project"}], "energy_above_that_mixture_meV_per_atom": 277}, "measured": ["Measured at an unlisted temperature: a = 11.719 Å, b = 18.584 Å, c = 9.291 Å and β = 110.65° (Mendoza-Espinosa et al., Organometallics, 2015; COD 4086251). The relaxed volume is 6.3% smaller. In the measured cell, the relaxed fractional coordinates put the farthest atom 0.77 Å from its measured place. One C atom's 2 nearest C in the measured crystal lie at a mean of 1.35 Å, and in the relaxed one the same atoms lie at a mean of 1.39 Å. Either the calculation or the measurement may be at fault, since published coordinates are often much less sure than the cell."], "notes_on_the_results": {"notes": ["DFT reaches this structure both by itself and after a learned potential has taken the relaxation's first steps. No distortion of lower symmetry was looked for, except any that an order of spins or orbitals brings, so the crystal may be unstable against one.", "The crystal's relaxation moved far from the starting structure.", "Its volume ends 6% smaller than in the measured structure from which it began. The calculation leaves out thermal and zero-point expansion.", "The strongest bonds, judged by their lengths, form separate C₁₇H₁₇ON₃Cl groups and single I atoms, and the shortest contact between those is H–H at 2.22 Å. That joins two of one kind of part, and not parts of different kinds. Between atoms other than H it is C–N at 3.18 Å.", "No moments survive from a start with parallel spins.", "The band gap is indirect, from the zone-boundary point k = (0, 1, 0) to a point near k = (0.25, 0.08, −0.53). The least direct gap lies at the zone-boundary point k = (0, 1, 0). Here k is in the reciprocal axes of the conventional cell."]}, "run_times": {"relaxation_and_ground_state": ["The learned potential PET-MAD, first guess at the structure, which DFT may not use (80 atoms): 64 s on 4 vCPUs (AMD EPYC).", "r²SCAN+rVV10 single point, 3 runs (80 atoms, 12 k-points): from 10 s to 19 s (spin-polarised) on 16 vCPUs (AMD EPYC), summing to 44 s.", "r²SCAN+rVV10 relaxation, 5 runs (80 atoms): from 20 s (12 k-points, 2 steps) to 90 s (12 k-points, 17 steps) on 16 vCPUs, summing to 3.6 min.", "r²SCAN+rVV10 single point with band energies, 2 runs (80 atoms, 18 k-points): 31 s (bands at 32 k-points) and 79 s (bands at 45 k-points) on 16 vCPUs.", "r²SCAN+rVV10+SOC single point with band energies, 2 runs (80 atoms, 12 k-points): 39 s (with a search for the band edges over many further k-points) and 44 s (bands at 12 k-points) on 16 vCPUs (AMD EPYC).", "Together these used 2.1 vCPU-hours."]}}